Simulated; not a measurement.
{"formula": "Sr2Cu3Zn", "space_group": "Fmmm", "property": "Bader charges", "method": {"name": "r²SCAN, with Bader's analysis of the density", "program": "our DFT code", "known_error": "In our tests on over 100 crystals, our DFT code's and VASP's mean charges of an element differed by 0.01 e in the median, and by about 0.3 e at most, in perchlorates, where our DFT code's match a calculation with all the electrons."}, "notes": ["A Bader charge is not an oxidation state: in a salt it's usually smaller, and in an alloy it also counts how the atoms share the space.", "Our own script averages the atoms' charges, and gives any maximum of the density on a bond between two like atoms of a non-metal or metalloid to those atoms.", "Electrons between the atoms, as in an electride, count as an atom's unless the density has a maximum there."], "values": {"mean_charges_e": {"Sr": 1.34, "Cu": -0.72, "Zn": -0.52}, "mean_basin_volumes_Å3": {"Sr": 20.3, "Cu": 24.1, "Zn": 24.4}}, "structure": {"cell": {"a": 8.665, "b": 8.567, "c": 14.786}, "sites": [["Sr", "8f", 0.25, 0.25, 0.25], ["Sr", "8g", 0.2472, 0, 0], ["Cu", "8i", 0, 0, 0.1651], ["Cu", "16m", 0, 0.2479, 0.0827], ["Zn", "8i", 0, 0, 0.3335]], "relaxed_in": "r²SCAN", "starting_structure": "a calculated one from the Alexandria database"}, "ground_state": {"method": "r²SCAN", "program": "our DFT code", "energy_above_hull_meV_per_atom": 52, "magnetic_order": "none"}, "run_times": {"this_property": ["Our DFT code, r²SCAN single point with Bader charges (12 atoms, 360 k-points): 30 s on 16 vCPUs (Intel Xeon)."]}}